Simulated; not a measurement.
{"formula": "CaAg2Sn2", "space_group": "C2/m", "property": "electric field gradients and quadrupole couplings", "method": {"name": "r²SCAN", "program": "dft", "known_error": "In our tests on 74 crystals, 83 quadrupole couplings of various elements lay typically 10% from the measured ones, and within 25% four times in five, though small ones can be far off."}, "notes": ["The gradients are for atoms at rest. Vzz is the tensor's principal value of largest size. A coupling is the size of eQVzz/h, for the isotope's tabulated quadrupole moment Q (Stone, IAEA, INDC(NDS)-0833, 2021).", "Spin–orbit coupling is left out, which can move the gradients at and beside Sn. In our tests it moved some heavy elements' by next to nothing, and Bi's in Bi₂Se₃ by over half.", "The remaining notes are on the crystal's structure and ground state.", "r²SCAN puts grey tin, the reference for Sn, about 0.1 eV per atom too far below white tin, the metal (against the real difference in Mehl et al., arXiv:2010.07168). So a metal's formation energy can be about 0.1 eV too high for each Sn atom, as our fit to measured intermetallics also finds, with a wide scatter. That changes its energy above the hull only where elemental Sn is a competing phase."], "caution": "Some of these results are doubtful; see the notes after them.", "values": {"sites": {"Ca": {"Vzz_1e21_V_per_m2": 0.89, "asymmetry": 0.01, "Vzz_axis": "at 65° to its shortest bond (to Sn)", "isotope": "43Ca", "quadrupole_coupling_size_MHz": 0.883, "highest_NQR_line_MHz": 0.189}, "Ag": {"Vzz_1e21_V_per_m2": -1.2, "asymmetry": 0.02}, "Sn": {"Vzz_1e21_V_per_m2": 4.05, "asymmetry": 0.04}}}, "structure": {"cell": {"a": 12.749, "b": 4.525, "c": 4.531, "beta": 110.46}, "sites": [["Ca", "2a", 0, 0, 0], ["Ag", "4i", 0.2503, 0, 0.7569], ["Sn", "4i", 0.3843, 0, 0.3884]], "relaxed_in": "r²SCAN", "starting_structure": "a guess, made by putting other elements into another crystal's structure, and relaxing or resizing it with learned potentials"}, "ground_state": {"method": "r²SCAN", "program": "dft", "energy_above_hull_meV_per_atom": 40, "magnetic_order": "none"}, "notes_on_the_results": {"notes": ["At Ag and Sn, a coarser mesh of k-points may change the gradient by up to a quarter, or by 0.04 × 10²¹ V/m² where it is small.", "The remaining notes are on the crystal's structure and ground state.", "The crystal's structure is within 0.1 Å of space group I4/mmm."]}, "run_times": {"this_property": ["r²SCAN single point with electric field gradients, 2 runs (5 atoms): 16 s (1,600 k-points) and 23 s (3,600 k-points) on 16 vCPUs (Intel Xeon)."]}}